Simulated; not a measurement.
{"formula": "Cd2SiO4", "space_group": "Fddd", "property": "Bader charges", "method": {"name": "r²SCAN, with Bader's analysis of the density", "program": "our DFT code", "known_error": "In our tests on over 100 crystals, our DFT code's and VASP's mean charges of an element differed by 0.01 e in the median, and by about 0.3 e at most, in perchlorates, where our DFT code's match a calculation with all the electrons."}, "notes": ["A Bader charge is not an oxidation state: in a salt it's usually smaller, and in an alloy it also counts how the atoms share the space.", "Our own script averages the atoms' charges, and gives any maximum of the density on a bond between two like atoms of a non-metal or metalloid to those atoms.", "The remaining notes are on the crystal's structure and ground state.", "The gap of an oxide of Zn, Cd, In or tetravalent Sn in r²SCAN is often half the real one."], "structure": {"origin_choice": 2, "cell": {"a": 6.013, "b": 9.815, "c": 11.871}, "sites": [["Cd", "16f", 0.125, 0.4407, 0.125], ["Si", "8a", 0.125, 0.125, 0.125], ["O", "32h", 0.0306, 0.2709, 0.4488]], "relaxed_in": "r²SCAN", "starting_structure": "a calculated one from the Materials Project"}, "values": {"mean_charges_e": {"Cd": 1.36, "Si": 3.3, "O": -1.5}, "mean_basin_volumes_Å3": {"Cd": 14.7, "Si": 2.8, "O": 13.8}}, "ground_state": {"method": "r²SCAN", "program": "our DFT code", "energy_above_hull_meV_per_atom": 0, "magnetic_order": "none"}, "run_times": {"this_property": ["Our DFT code, r²SCAN single point with Bader charges (14 atoms, 245 k-points): 20 s on 4 vCPUs (AMD EPYC)."]}}